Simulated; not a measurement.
{"formula": "AgMnSe2", "space_group": "P-3m1", "property": "Bader charges", "method": {"name": "r²SCAN, with Bader's analysis of the density", "program": "our DFT code", "known_error": "In our tests on over 100 crystals, our DFT code's and VASP's mean charges of an element differed by 0.01 e in the median, and by about 0.3 e at most, in perchlorates, where our DFT code's match a calculation with all the electrons."}, "notes": ["A Bader charge is not an oxidation state: in a salt it's usually smaller, and in an alloy it also counts how the atoms share the space.", "Our own script averages the atoms' charges, and gives any maximum of the density on a bond between two like atoms of a non-metal or metalloid to those atoms.", "Electrons between the atoms, as in an electride, count as an atom's unless the density has a maximum there.", "The remaining notes are on the crystal's structure and ground state.", "Without a U, r²SCAN can turn an insulating sulfide or selenide with moments into a metal, as r²SCAN did GaV₄S₈ in our tests, though most such metals had no gap in HSE06 either.", "r²SCAN can give a metal moments that are too large, or that the real one lacks, and can choose the wrong order."], "caution": "The crystal's structure or ground state is in some doubt; see the notes after the results.", "structure": {"cell": {"a": 3.818, "c": 6.433}, "sites": [["Ag", "1a", 0, 0, 0], ["Mn", "1b", 0, 0, 0.5], ["Se", "2d", "1/3", "2/3", 0.2767]], "relaxed_in": "r²SCAN", "starting_structure": "a calculated one from the Alexandria database"}, "values": {"mean_charges_e": {"Ag": 0.42, "Mn": 1.18, "Se": -0.8}, "mean_basin_volumes_Å3": {"Ag": 18.6, "Mn": 11.4, "Se": 25.6}}, "ground_state": {"method": "r²SCAN", "program": "our DFT code", "energy_above_hull_meV_per_atom": 26, "magnetic_order": "ferromagnetic", "kind_of_order_is_decided_in_this_method": false}, "notes_on_the_results": {"notes": ["The remaining notes are on the crystal's structure and ground state.", "The crystal's relaxation began in space group R-3m with 4 atoms in the primitive cell, and didn't keep that symmetry.", "The magnetic order is undecided, since an order that lay near or below parallel spins in rougher runs has no final run on this structure."]}, "run_times": {"this_property": ["Our DFT code, r²SCAN single point with Bader charges (8 atoms, 560 k-points, spin-polarised): 72 s on 16 vCPUs (Intel Xeon)."]}}